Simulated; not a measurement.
{"formula": "PtP2O6F2", "space_group": "P-3", "property": "Seebeck coefficient against doping and temperature", "of": {"carriers": "electrons"}, "method": {"name": "Boltzmann equation at a constant relaxation time, on HSE06's bands with spin–orbit coupling, as our own script fitted them to its levels and r²SCAN's", "program": "The DFT code and BoltzTraP2 26.3.1", "known_error": "In our only tests with gaps over 1 eV in r²SCAN, on three oxides and TiCoSb, whose gaps reach 2.2 eV, it fell short of all 14 measured coefficients, typically by a third."}, "notes": ["BoltzTraP2 interpolated the bands from 70 k-points that symmetry leaves distinct, and misses further points near the edges by about 1 meV.", "Each mass is that of one parabolic band with as many electrons and the same conductivity or Seebeck coefficient.", "The values without an axis are for grains of all orientations side by side.", "While one sign of carrier conducts, the coefficient depends on how the relaxation time changes with energy, and not on its length. The second set of values has scattering in proportion to the density of states, which in doped crystals missed measurements by more, nearly always falling short, and sometimes had the wrong sign.", "Doping only moves the Fermi level in the static crystal's bands, which is crude at 10²¹ per cm³. Phonon drag and polarons are left out, and whether the crystal can be so doped or so heated isn't calculated.", "The remaining notes are on the crystal's structure and ground state.", "In our tests on compounds of Rh, Ir, Pd, Pt or Au with oxygen or a halogen, the gap in r²SCAN+rVV10 was typically 30 to 50% narrower than HSE06's, which may itself be too wide."], "caution": "Some of these results are doubtful; see the notes after them.", "values": {"net_doping_per_cm3": [1e+18, 1e+19, 1e+20, 1e+21], "seebeck_coefficient_microvolt_per_K": {"300 K": [-833, -635, -436, -238], "600 K": [-875, -677, -478, -279], "900 K": [-889, -691, -492, -292]}, "seebeck_coefficient_with_scattering_by_density_of_states_microvolt_per_K": {"300 K": [-814, -616, -418, -226], "600 K": [-889, -691, -493, -296], "900 K": [-907, -709, -510, -311]}, "seebeck_coefficient_by_axis_microvolt_per_K": {"a": {"300 K": [-843, -645, -446, -248], "600 K": [-884, -685, -487, -287], "900 K": [-895, -697, -498, -298]}, "c": {"300 K": [-808, -609, -411, -210], "600 K": [-847, -649, -450, -250], "900 K": [-866, -667, -469, -269]}}, "conductivity_over_relaxation_time_1e18_per_ohm_m_s": {"300 K": [0.0021, 0.021, 0.21, 2.0], "600 K": [0.0013, 0.013, 0.13, 1.3], "900 K": [0.001, 0.01, 0.1, 0.97]}, "conductivity_over_relaxation_time_by_axis_1e18_per_ohm_m_s": {"a": {"300 K": [0.0023, 0.023, 0.22, 2.1], "600 K": [0.0015, 0.015, 0.15, 1.5], "900 K": [0.0012, 0.012, 0.12, 1.2]}, "c": {"300 K": [0.0018, 0.018, 0.18, 1.6], "600 K": [0.0009, 0.009, 0.089, 0.84], "900 K": [0.0006, 0.006, 0.06, 0.57]}}, "fermi_level_above_the_conduction_band_bottom_eV": {"300 K": [-0.21, -0.15, -0.09, -0.02], "600 K": [-0.45, -0.33, -0.22, -0.09], "900 K": [-0.71, -0.53, -0.35, -0.17]}, "conductivity_mass_in_electron_masses": {"300 K": [13, 13, 14, 14], "600 K": [21, 21, 21, 22], "900 K": [28, 28, 28, 29]}, "seebeck_mass_in_electron_masses": {"300 K": [14, 14, 14, 13], "600 K": [9.6, 9.6, 9.6, 9.3], "900 K": [7.1, 7.1, 7.1, 6.9]}, "highest_power_factor_over_relaxation_time_1e10_W_per_m_K2_s": {"300 K": 11, "600 K": 9.9, "900 K": 8.3}, "doping_at_that_power_factor_per_cm3": {"300 K": 1e+21, "600 K": 1e+21, "900 K": 1e+21}, "seebeck_coefficient_at_that_power_factor_microvolt_per_K": {"300 K": -238, "600 K": -279, "900 K": -292}, "gap_of_these_bands_eV": 4.4}, "structure": {"cell": {"a": 4.797, "c": 6.79}, "sites": [["Pt", "1a", 0, 0, 0], ["P", "2d", "1/3", "2/3", 0.2314], ["O", "6g", 0.0373, 0.3489, 0.1751], ["F", "2d", "1/3", "2/3", 0.4581]], "relaxed_in": "r²SCAN+rVV10", "starting_structure": "a calculated one from the Alexandria database"}, "ground_state": {"method": "r²SCAN+rVV10", "program": "dft", "energy_above_hull_meV_per_atom": 0, "magnetic_order": "none"}, "notes_on_the_results": {"notes": ["The electrons are so heavy that they may hop rather than move in bands, which the calculation assumes.", "The bands are r²SCAN's, corrected by a fit to HSE06's own levels at 51 k-points. Near the edges the fit misses a point that is left out of it by about 1 meV, on average.", "The bands have a gap of 4.40 eV, against a gap of 2.94 eV in r²SCAN with spin–orbit coupling.", "Within 0.3 eV of their bottom, the conduction bands have minima at a point near k = (0.28, −0.11, 0.4) (one valley) and at a point near k = (0.04, 0.16, 0.43) (one valley, 0.08 eV higher). Here k is in the reciprocal axes of the conventional cell. Valleys with a barrier of under 15 meV between them count as one.", "The highest power factor is sought among the dopings of 10¹⁷ to 10²¹ per cm³ that give the coefficient the carriers' own sign, and leave the Fermi level within 0.5 eV of the gap. At 300, 600 and 900 K it is still rising at one of those limits."]}, "run_times": {"this_property": ["r²SCAN single point, 2 runs (11 atoms): 8 s (81 k-points) and 12 s (294 k-points) on 4 vCPUs (AMD EPYC).", "r²SCAN single point with band energies, 3 runs (11 atoms, 81 k-points): from 9 s (bands at 30 k-points) to 15 s (bands at 90 k-points) on 4 vCPUs (AMD EPYC), summing to 35 s.", "r²SCAN+SOC single point with band energies, 4 runs (11 atoms, 81 k-points): from 4 s (bands at 18 k-points) to 10 s (bands at 8 k-points) on 16 vCPUs, summing to 28 s.", "Gaussian-process model of a hybrid's correction to the bands, 3 runs: 1 s each on 4 vCPUs (AMD EPYC), summing to 3 s.", "HSE06+SOC single point with band energies, 2 runs (11 atoms, 36 k-points, light settings): 75 s (bands at 19 k-points) and 1.9 min (bands at 24 k-points) on 16 vCPUs (Intel Xeon).", "BoltzTraP2, band interpolation and Boltzmann transport (11 atoms, 5 bands, 70 irreducible k-points): 5 s on 4 vCPUs (AMD EPYC).", "BoltzTraP2, band interpolation and search for valleys (11 atoms, 5 bands, 70 irreducible k-points): 3 s on 4 vCPUs (AMD EPYC).", "Together these used 62 vCPU-minutes."]}}